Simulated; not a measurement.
{"formula": "Ca4Cu5P6", "space_group": "Cmcm", "property": "relaxed structure and formation energy", "method": {"name": "r²SCAN", "program": "dft", "known_error": "On compounds other than oxides and halides in our tests, it missed measured formation enthalpies by 0.06 eV per atom and volumes by 1.6% on average. Its competing phases and elements may have used any of our builds. Put on one zero, their energies agreed within 0.13 meV per atom in nine of ten, but about one magnetic run in fifty ended in another state."}, "notes": ["A learned potential took the relaxation's first steps, and DFT finished it. No distortion of lower symmetry was looked for, except any that an order of spins or orbitals brings, so the crystal may be unstable against one.", "The hull is built from a list of measured and predicted phases of these elements, in the same method. Most of those were relaxed by a learned potential and then loosely by DFT, which in a few left the potential's cell as it was.", "In our tests the cohesive energies of 22 transition metals missed by 0.4 eV per atom on average, and a compound carries its elements' errors in proportion.", "The states at the Fermi level are averaged over about 0.1 eV.", "A label such as Ca1 counts that element's sites, in the structure's order.", "The formation energy is relative to fcc Ca, fcc Cu and black P (measured enthalpies usually start from red P or else from white P, which lies higher).", "Our list of phases has no other structure of this formula, so none was compared."], "structure": {"cell": {"a": 3.979, "b": 17.57, "c": 15.186}, "sites": [["Ca", "8f", 0, 0.017, 0.1211], ["Ca", "8f", 0, 0.1767, 0.5688], ["Cu", "4c", 0, 0.1455, 0.25], ["Cu", "4c", 0, 0.2956, 0.25], ["Cu", "4c", 0, 0.4396, 0.25], ["Cu", "8f", 0, 0.3539, 0.615], ["P", "4c", 0, 0.5694, 0.25], ["P", "4c", 0, 0.8782, 0.25], ["P", "8f", 0, 0.2155, 0.1215], ["P", "8f", 0, 0.4373, 0.0081]], "relaxed_in": "r²SCAN", "before_relaxation": {"source": "a calculated one from the Alexandria database", "space_group": "Cmcm", "cell": {"a": 4.015, "b": 17.666, "c": 15.199}, "sites": [["Ca", "8f", 0, 0.0182, 0.1211], ["Ca", "8f", 0, 0.1763, 0.5694], ["Cu", "4c", 0, 0.1465, 0.25], ["Cu", "4c", 0, 0.2964, 0.25], ["Cu", "4c", 0, 0.4406, 0.25], ["Cu", "8f", 0, 0.3528, 0.6135], ["P", "4c", 0, 0.5708, 0.25], ["P", "4c", 0, 0.8791, 0.25], ["P", "8f", 0, 0.2161, 0.1205], ["P", "8f", 0, 0.4375, 0.0092]]}}, "values": {"formation_energy_eV_per_atom": -0.788, "energy_above_hull_meV_per_atom": 50, "cohesive_energy_eV_per_atom": 4.0, "band_gap_eV": 0.0, "states_at_fermi_level_per_eV_per_atom": 0.39, "unenhanced_sommerfeld_coefficient_mJ_per_K2_per_mol_of_atoms": 0.92, "density_g_per_cm3": 4.15, "volume_Å3_per_atom": 17.69, "magnetic_order": "none", "dimensions_of_bonding": 3, "is_polar": false, "nearest_neighbours_Å": {"P–P": 2.22, "Cu–P": 2.26, "Ca–P": 2.86}, "neighbours": {"Ca1": "7 P at 2.91 to 3.13 Å and 5 Cu (1 at 2.99, 2 at 3.02 and 2 at 3.10 Å) [1 more P at 3.49 Å]", "Ca2": "6 P (2 at 2.86, 1 at 2.92 and 3 at 2.97 Å) [CaP₆ octahedron, angles 82 to 97°]", "Cu1": "4 P (2 at 2.31 and 2 at 2.40 Å), 5 Cu (1 at 2.64 and 4 at 2.86 Å) and 2 Ca at 2.99 Å [CuP₄ tetrahedron, angles 107 to 116°]", "Cu2": "4 P (2 at 2.41 and 2 at 2.46 Å) and 2 Cu at 2.53 and 2.64 Å [CuP₄ tetrahedron]", "Cu3": "3 P (2 at 2.26 and 1 at 2.28 Å) and 1 Cu at 2.53 Å [CuP₃, flat, with angles of 118 and 123°]", "Cu4": "4 P (2 at 2.34, 1 at 2.38 and 1 at 2.45 Å), 2 Cu at 2.86 Å and 2 Ca at 3.02 Å [CuP₄ tetrahedron, angles 105 to 117°]", "P1": "5 Cu (1 at 2.28, 2 at 2.40 and 2 at 2.45 Å) and 4 Ca at 2.94 Å", "P2": "4 Cu (2 at 2.26 and 2 at 2.46 Å) and 4 Ca (2 at 2.92 and 2 at 3.13 Å)", "P3": "4 Cu (1 at 2.31, 2 at 2.34 and 1 at 2.41 Å) and 3 Ca (2 at 2.86 and 1 at 2.97 Å)", "P4": "1 P at 2.22 Å, 1 Cu at 2.38 Å (P–P–Cu 122°) and 6 Ca (2 at 2.91, 2 at 2.97 and 2 at 2.98 Å)"}, "shortest_distances_of_other_pairs_Å": {"Ca–Ca": 3.5}, "lowest_mixture_of_other_formulas": [{"formula": "Ca2Cu3P4", "space_group": "Ibam", "share_of_atoms": 0.6, "formation_energy_eV_per_atom": -0.733, "structure_is_from": "OQMD"}, {"formula": "CaCuP", "space_group": "P6_3/mmc", "share_of_atoms": 0.4, "formation_energy_eV_per_atom": -0.997, "structure_is_from": "the Materials Project"}], "energy_above_that_mixture_meV_per_atom": 50}, "notes_on_the_results": {"notes": ["Through its 7 P, Ca1 shares faces with 5 Ca, edges with 3 Ca and 5 Cu, and corners with 7 Ca and 8 Cu. Through its 6 P, Ca2 shares a face with 1 Ca, edges with 5 Ca and 5 Cu, and corners with 6 Ca (Ca–P–Ca 126 to 149°) and 8 Cu. Through its 3 to 4 P, each Cu shares edges with 2 to 5 Ca and 1 to 5 Cu, and corners with 4 to 10 Ca and 4 to 8 Cu (Cu–P–Cu 108 to 172°).", "No lower state came from starting with parallel or opposed spins."]}, "run_times": {"relaxation_and_ground_state": ["The learned potential PET-MAD, first guess at the structure, which DFT may not use (30 atoms): 15 s on 4 vCPUs (AMD EPYC).", "r²SCAN single point (30 atoms, 20 k-points, spin-polarised): 59 s on 4 vCPUs (Intel Xeon).", "r²SCAN single point, 16 runs: from 13 s to 57 s (both of those: 30 atoms, 80 k-points, spin-polarised, light settings) on 16 vCPUs, summing to 8.3 min.", "r²SCAN relaxation (30 atoms, 80 k-points, 6 steps): 17 s on 16 vCPUs (AMD EPYC).", "r²SCAN single point with band energies (30 atoms, 96 k-points, bands at 122 k-points): 35 s on 16 vCPUs (AMD EPYC).", "Together these used 2.5 vCPU-hours."]}}